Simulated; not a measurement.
{"formula": "Hf2VNi2Pd2As4", "space_group": "Pm", "property": "altermagnetism and spin splitting", "method": {"name": "r²SCAN", "program": "dft", "known_error": "Its classing of a given order agreed with a second analysis for all 137 antiferromagnets in our tests, so it is as sure as the calculated order and structure."}, "notes": ["The values leave out spin–orbit coupling.", "The remaining notes are on the crystal's structure and ground state.", "r²SCAN can give a metal moments that are too large, or that the real one lacks, and can choose the wrong order."], "values": {"is_altermagnet": false, "largest_spin_moment_within_a_sphere_μB": 1.69}, "structure": {"cell": {"a": 6.342, "b": 3.842, "c": 7.345, "beta": 90.75}, "sites": [["Hf", "1a", 0, 0, 0], ["Hf", "1b", 0.0767, 0.5, 0.6121], ["V", "1a", 0.5155, 0, 0.1293], ["Ni", "1a", 0.9111, 0, 0.3596], ["Ni", "1b", 0.1565, 0.5, 0.2495], ["Pd", "1a", 0.3901, 0, 0.7302], ["Pd", "1b", 0.6924, 0.5, 0.8731], ["As", "1a", 0.2952, 0, 0.4025], ["As", "1a", 0.7844, 0, 0.6614], ["As", "1b", 0.2948, 0.5, 0.9511], ["As", "1b", 0.77, 0.5, 0.2161]], "relaxed_in": "r²SCAN", "starting_structure": "a calculated one from the Open Quantum Materials Database"}, "ground_state": {"method": "r²SCAN", "program": "dft", "energy_above_hull_meV_per_atom": 21, "magnetic_order": "antiferromagnetic"}, "notes_on_the_results": {"notes": ["In the calculated order, spins are parallel out to 6.34 Å, and opposed in all of the V–V pairs at 7.34 Å and in none at 7.42 Å. The real crystal's pattern can be another.", "It isn't an altermagnet, since a translation takes one spin's atoms to the other's, which makes the two spins' bands the same at every k-point. None of the orders that were searched is one."]}}